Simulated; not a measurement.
{"material": "amorphous SiO₂/largely crystalline HfO₂ with an oxide layer of 75% Ge and 25% Ti", "family": "dipole layers between amorphous silica and largely crystalline hafnia", "design": {"dopant": "Ge", "codopant": "Ti", "share": 25}, "added_cations_1e14_per_cm2": {"Ge": 5.44, "Ti": 1.81}, "method": "Learned potentials made this structure. NEP89 quenched the two films, and PET-MAD relaxed them, and then, with every mass set to 25 u, melted the middle of the stack at 5000 K, held it at 3200 K for 4.5 ps, cooled it to 1400 K in 9 ps and then to 100 K, and relaxed it. r²SCAN at 500 eV (PAW, Γ point, dipole correction) then relaxed it for up to 12 steps, towards 0.12 eV/Å. Atoms tagged 0 stayed where the potentials put them, and those tagged 2 moved as one body. The undoped stacks' and crystalline oxides' values were calculated beforehand in the DFT code, with the same PAW files. A threshold shift is the vacuum step of a blank, which is the same stack with a layer of HfO₂, less this stack's.", "check_against_measurements": "This method missed its check: for six elements, differences between mean shifts were 0.32 V off, where 0.25 was allowed and predicting no change gives 0.44. That supports a large change's direction, and not its size. The other quantities are unchecked. No measured shift was compared for Ge. Measured with Ti alone, in other stacks: about +0.25 V for 1 nm of its oxide (Maeng et al., Applied Physics Letters 96, 082905, 2010).", "limits": "There is no silicon channel, gate metal or fixed charge, and the layer was put at the interface by hand. The potentials have no explicit long-range electrostatics. PET-MAD's energies favour large dipoles more than r²SCAN's do, so it probably exaggerates differences between layers. The slab's free faces can set its gap. The melt's height is fixed by an assumed volume for each oxide, which the added thickness mostly repeats.", "note": "This is one small glass. Its step scatters from glass to glass by 0.6 to 1.2 V, depending on the layer, so only the mean of many is a prediction. A state's shares are as the DFT code divides it among the atoms, and another division would give other shares.", "zero_of_the_shifts": "The blank only adds HfO₂ to HfO₂, which should shift nothing, yet its vacuum step lies 0.26 ± 0.05 V from that of the stack with no layer, for an unknown cause. So the zero of these shifts is unsure by about that much, and those from the blank were mostly more negative than the measured ones. This layer's mean shift is negative from the blank and positive from the stack with no layer, so the calculation doesn't show which way it moves a threshold.", "threshold_shift_of_all_cells_V": {"mean": -0.03, "standard_error": 0.064, "cells": 124, "mean_from_the_stack_with_no_layer": 0.237}, "r2SCAN": {"vacuum_step_hafnia_less_silica_eV": -1.644, "slab_gap_eV": 3.669, "highest_filled_state_shares": {"Si": 0.0, "O": 0.95, "Hf": 0.05, "Ti": 0.0, "Ge": 0.0}, "lowest_empty_state_shares": {"Si": 0.01, "O": 0.2, "Hf": 0.0, "Ti": 0.78, "Ge": 0.01}, "threshold_shift_V": -0.134, "largest_force_left_eV_per_angstrom": 0.048, "dopants": {"Ge": {"effective_coordination_number": 3.98, "oxygen_bond_angstrom": 1.751, "share_of_its_oxygens_on_Si": 0.45, "share_of_its_oxygens_on_Hf": 0.25}, "Ti": {"effective_coordination_number": 3.94, "oxygen_bond_angstrom": 1.815, "share_of_its_oxygens_on_Si": 0.43, "share_of_its_oxygens_on_Hf": 0.14}}, "Si_O_Si_bridges": 41, "oxygens_on_one_Si": 14, "O_O_bonds": 0}, "structure_from_the_learned_potentials": {"cell_angstrom": [10.5, 10.5, 29.0], "elements": "Si O O Si O O O O O O O O O O Si O O O O Si O Si O Si O O O Si O O Si O Si Si O O O O O Si O O Si Si Si Si Si O O O O O O Si Si O O O Si Si Si Si O O O O O O Si Si O O O O O Hf O O Hf Hf O O O Hf Hf O Hf O Hf O O Hf O O O O O O O O O O Hf Hf O Hf O Hf Hf Hf O O Hf O O O O O O O O Hf O O O O O O Hf O O Hf O Hf Hf O Hf O Hf Hf Hf O O O O Ti O O O O O O Ge O O O Ti Ge Ge O O Ge O Ge O O O Ge", "tags": "011000001100101101111111010100100110011011101011111001101100001100000110122221121212221222111222221221211121111121112211121121211222111122212122111111111111111111111111", "positions_angstrom": [[5.218, 5.362, 7.909], [0.355, 6.737, 12.225], [9.012, 3.486, 9.365], [4.324, 3.213, 6.02], [1.137, 1.319, 5.836], [6.629, 0.207, 6.038], [0.399, 10.289, 7.99], [4.559, 6.758, 7.35], [3.075, 3.5, 9.714], [4.845, 2.921, 12.179], [2.836, 3.386, 5.378], [2.194, 7.564, 6.566], [0.6, 8.255, 10.062], [7.838, 1.337, 8.156], [2.122, 2.298, 9.199], [9.296, 6.234, 10.072], [4.456, 1.588, 6.149], [8.81, 9.223, 9.172], [1.135, 0.825, 15.618], [1.726, 2.253, 15.125], [5.558, 5.486, 9.458], [3.918, 10.262, 9.118], [2.811, 0.891, 8.919], [6.464, 2.683, 12.026], [0.028, 6.51, 5.418], [1.657, 2.354, 13.485], [10.154, 7.907, 7.571], [10.022, 7.41, 11.009], [5.563, 3.87, 5.144], [4.366, 4.037, 7.443], [3.976, 4.284, 12.461], [4.326, 9.26, 6.198], [7.028, 4.199, 5.846], [9.74, 4.952, 9.092], [9.042, 8.616, 11.579], [3.38, 8.829, 8.562], [7.637, 2.713, 6.054], [4.282, 10.207, 10.68], [7.066, 1.426, 12.927], [1.472, 2.885, 6.115], [3.11, 6.167, 10.002], [6.811, 9.772, 11.034], [9.517, 8.807, 15.835], [0.607, 7.782, 6.248], [2.273, 4.8, 10.275], [0.201, 0.11, 6.369], [8.356, 9.787, 10.612], [4.822, 5.553, 11.923], [9.462, 5.436, 14.306], [8.658, 10.103, 15.258], [5.79, 9.433, 15.555], [1.792, 2.91, 7.706], [9.182, 0.542, 6.057], [4.664, 6.305, 10.524], [8.145, 2.085, 9.577], [9.522, 5.233, 7.467], [6.819, 2.49, 10.444], [9.986, 0.841, 12.831], [10.381, 8.952, 8.803], [7.81, 1.194, 6.554], [5.103, 0.162, 6.59], [3.623, 8.076, 7.137], [0.819, 4.843, 9.571], [7.201, 4.015, 12.63], [5.194, 0.178, 8.198], [0.514, 9.245, 5.534], [6.644, 5.122, 7.141], [0.252, 3.848, 5.642], [9.777, 5.136, 5.88], [5.34, 9.215, 11.396], [2.446, 4.468, 11.874], [8.309, 4.967, 5.158], [3.691, 10.01, 20.14], [5.45, 8.491, 22.031], [5.452, 5.772, 21.847], [1.954, 7.026, 23.428], [1.953, 5.772, 21.847], [9.981, 3.553, 12.143], [8.93, 5.372, 19.705], [5.448, 1.771, 23.42], [7.576, 9.687, 20.242], [3.699, 0.478, 23.785], [4.382, 7.06, 14.804], [7.2, 9.608, 22.317], [0.201, 4.363, 22.334], [1.948, 3.246, 22.038], [5.705, 6.001, 19.696], [7.197, 2.918, 23.854], [8.947, 1.771, 23.423], [8.95, 3.249, 22.042], [3.613, 4.89, 16.546], [1.98, 0.846, 19.583], [8.901, 2.606, 14.598], [7.2, 8.172, 23.85], [1.944, 0.522, 21.833], [8.954, 5.777, 21.853], [8.947, 0.524, 21.834], [1.952, 8.493, 22.03], [7.713, 6.974, 19.507], [0.198, 2.917, 23.856], [5.449, 0.52, 21.833], [5.042, 2.228, 18.046], [3.7, 4.361, 22.327], [5.3, 0.976, 19.69], [7.164, 1.918, 19.473], [3.66, 3.649, 18.567], [3.702, 8.174, 23.849], [1.704, 6.132, 19.812], [6.859, 3.108, 17.588], [0.453, 3.428, 17.918], [7.188, 4.588, 20.286], [3.714, 4.829, 20.177], [5.451, 7.024, 23.429], [8.776, 10.362, 18.166], [3.173, 7.405, 19.836], [5.557, 4.617, 18.314], [7.197, 0.476, 23.79], [3.704, 5.729, 23.802], [0.825, 3.326, 15.966], [7.268, 1.459, 16.61], [3.832, 4.518, 14.023], [3.701, 9.609, 22.313], [0.002, 9.795, 20.141], [0.219, 4.526, 20.232], [7.201, 5.729, 23.807], [2.963, 9.509, 14.941], [8.951, 8.495, 22.039], [0.084, 1.88, 19.344], [8.873, 0.927, 19.827], [5.451, 3.245, 22.035], [0.208, 5.73, 23.81], [1.947, 1.771, 23.421], [1.65, 6.26, 14.834], [7.078, 10.066, 16.891], [8.989, 8.544, 19.147], [10.379, 6.986, 19.364], [0.202, 9.611, 22.315], [0.196, 0.476, 23.79], [8.953, 7.028, 23.435], [3.941, 8.633, 18.509], [7.2, 4.363, 22.332], [8.485, 8.241, 16.987], [3.698, 2.918, 23.85], [0.205, 8.174, 23.849], [2.135, 2.317, 18.126], [8.562, 0.996, 13.94], [2.481, 10.169, 17.905], [4.999, 9.12, 12.948], [5.552, 10.075, 18.275], [8.815, 0.876, 10.495], [8.887, 4.029, 18.084], [5.421, 7.392, 18.375], [3.086, 6.454, 15.826], [1.098, 1.983, 10.49], [3.334, 2.314, 15.513], [5.199, 7.791, 10.651], [8.823, 4.01, 13.444], [1.873, 9.882, 16.267], [4.398, 3.712, 15.427], [0.412, 8.988, 16.634], [9.878, 8.049, 14.469], [0.196, 6.608, 13.973], [6.065, 3.653, 15.768], [4.538, 8.791, 14.587], [1.799, 4.886, 18.257], [3.586, 2.067, 20.071], [2.828, 7.674, 17.042], [0.521, 2.142, 12.155]]}, "structure_after_r2SCAN": {"cell_angstrom": [10.5, 10.5, 29.0], "elements": "Si O O Si O O O O O O O O O O Si O O O O Si O Si O Si O O O Si O O Si O Si Si O O O O O Si O O Si Si Si Si Si O O O O O O Si Si O O O Si Si Si Si O O O O O O Si Si O O O O O Hf O O Hf Hf O O O Hf Hf O Hf O Hf O O Hf O O O O O O O O O O Hf Hf O Hf O Hf Hf Hf O O Hf O O O O O O O O Hf O O O O O O Hf O O Hf O Hf Hf O Hf O Hf Hf Hf O O O O Ti O O O O O O Ge O O O Ti Ge Ge O O Ge O Ge O O O Ge", "tags": "011000001100101101111111010100100110011011101011111001101100001100000110122221121212221222111222221221211121111121112211121121211222111122212122111111111111111111111111", "positions_angstrom": [[5.218, 5.362, 7.909], [0.294, 6.796, 12.267], [9.006, 3.496, 9.37], [4.324, 3.213, 6.02], [1.137, 1.319, 5.836], [6.629, 0.207, 6.038], [0.399, 10.289, 7.99], [4.559, 6.758, 7.35], [3.087, 3.522, 9.695], [4.83, 2.984, 12.18], [2.836, 3.386, 5.378], [2.194, 7.564, 6.566], [0.585, 8.259, 10.071], [7.838, 1.337, 8.156], [2.134, 2.313, 9.195], [9.291, 6.237, 10.081], [4.456, 1.588, 6.149], [8.809, 9.236, 9.156], [1.092, 0.989, 15.639], [1.708, 2.396, 15.125], [5.554, 5.515, 9.457], [3.909, 10.271, 9.108], [2.806, 0.901, 8.903], [6.443, 2.744, 11.982], [0.028, 6.51, 5.418], [1.685, 2.434, 13.48], [10.154, 7.907, 7.571], [9.992, 7.432, 11.012], [5.563, 3.87, 5.144], [4.366, 4.037, 7.443], [3.934, 4.334, 12.44], [4.326, 9.26, 6.198], [7.028, 4.199, 5.846], [9.732, 4.96, 9.09], [9.012, 8.644, 11.562], [3.38, 8.829, 8.562], [7.637, 2.713, 6.054], [4.258, 10.236, 10.673], [7.049, 1.492, 12.878], [1.472, 2.885, 6.115], [3.105, 6.194, 9.964], [6.794, 9.804, 10.986], [9.435, 8.956, 15.822], [0.607, 7.782, 6.248], [2.27, 4.824, 10.233], [0.201, 0.11, 6.369], [8.341, 9.812, 10.586], [4.787, 5.595, 11.909], [9.357, 5.528, 14.327], [8.595, 10.263, 15.245], [5.693, 9.565, 15.604], [1.792, 2.91, 7.706], [9.182, 0.542, 6.057], [4.649, 6.342, 10.51], [8.131, 2.101, 9.567], [9.522, 5.233, 7.467], [6.785, 2.51, 10.401], [10.005, 0.928, 12.797], [10.381, 8.952, 8.803], [7.81, 1.194, 6.554], [5.103, 0.162, 6.59], [3.623, 8.076, 7.137], [0.818, 4.862, 9.536], [7.208, 4.078, 12.532], [5.194, 0.178, 8.198], [0.514, 9.245, 5.534], [6.644, 5.122, 7.141], [0.252, 3.848, 5.642], [9.777, 5.136, 5.88], [5.331, 9.265, 11.388], [2.413, 4.5, 11.831], [8.309, 4.967, 5.158], [3.661, 10.298, 20.102], [5.42, 8.805, 21.996], [5.421, 6.086, 21.812], [1.923, 7.34, 23.394], [1.922, 6.087, 21.812], [10.02, 3.641, 12.139], [8.899, 5.639, 19.658], [5.418, 2.085, 23.385], [7.548, 9.984, 20.216], [3.668, 0.792, 23.75], [4.24, 7.226, 14.69], [7.169, 9.923, 22.282], [0.17, 4.678, 22.299], [1.917, 3.56, 22.003], [5.678, 6.257, 19.658], [7.167, 3.232, 23.819], [8.917, 2.085, 23.388], [8.92, 3.563, 22.007], [3.588, 5.107, 16.512], [1.932, 1.104, 19.537], [8.878, 2.696, 14.533], [7.169, 8.487, 23.816], [1.913, 0.837, 21.798], [8.924, 6.091, 21.818], [8.917, 0.838, 21.799], [1.922, 8.807, 21.995], [7.674, 7.244, 19.49], [0.168, 3.232, 23.821], [5.418, 0.834, 21.798], [5.002, 2.481, 18.008], [3.67, 4.675, 22.292], [5.261, 1.257, 19.656], [7.131, 2.199, 19.435], [3.623, 3.902, 18.544], [3.671, 8.489, 23.814], [1.668, 6.388, 19.765], [6.824, 3.352, 17.543], [0.424, 3.67, 17.86], [7.171, 4.865, 20.256], [3.671, 5.127, 20.132], [5.421, 7.339, 23.394], [8.739, 10.598, 18.131], [3.089, 7.707, 19.785], [5.534, 4.863, 18.292], [7.167, 0.79, 23.755], [3.673, 6.044, 23.767], [0.796, 3.498, 15.913], [7.212, 1.677, 16.596], [3.734, 4.616, 13.988], [3.671, 9.923, 22.278], [-0.025, 10.09, 20.109], [0.186, 4.808, 20.198], [7.171, 6.044, 23.772], [2.914, 9.734, 14.86], [8.921, 8.81, 22.004], [0.041, 2.145, 19.291], [8.833, 1.196, 19.776], [5.42, 3.559, 22.0], [0.178, 6.044, 23.775], [1.917, 2.085, 23.386], [1.499, 6.412, 14.935], [7.019, 10.292, 16.873], [8.958, 8.801, 19.139], [10.35, 7.255, 19.324], [0.172, 9.925, 22.28], [0.165, 0.79, 23.755], [8.923, 7.342, 23.4], [3.909, 8.902, 18.476], [7.17, 4.677, 22.297], [8.424, 8.444, 17.007], [3.668, 3.233, 23.816], [0.175, 8.488, 23.814], [2.1, 2.564, 18.096], [8.56, 1.086, 13.869], [2.41, 10.381, 17.872], [5.049, 9.258, 12.953], [5.522, 10.337, 18.267], [8.8, 0.9, 10.489], [8.854, 4.283, 18.042], [5.373, 7.645, 18.35], [3.008, 6.651, 15.797], [1.11, 2.02, 10.486], [3.304, 2.483, 15.552], [5.176, 7.828, 10.674], [8.809, 4.102, 13.389], [1.836, 10.021, 16.227], [4.347, 3.89, 15.411], [0.363, 9.128, 16.558], [9.71, 8.145, 14.465], [0.076, 6.717, 14.007], [6.018, 3.872, 15.728], [4.478, 8.958, 14.564], [1.758, 5.138, 18.205], [3.548, 2.348, 20.041], [2.823, 7.944, 16.964], [0.556, 2.225, 12.15]]}, "run_times": ["melt and quench of 2 cells with the learned potential PET-MAD, 64 runs (168 atoms): 2,478 to 6,967 s each on 4 vCPUs (AMD EPYC, Intel Xeon).", "r²SCAN relaxation, 127 runs (168 atoms): 91 to 1,007 s each on 16 vCPUs (AMD EPYC, Intel Xeon).", "HSE06 single point, 4 runs (168 atoms): 656 to 1,028 s each on 16 vCPUs (AMD EPYC, Intel Xeon)."]}